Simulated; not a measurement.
{"formula": "Mg3ZnTe4", "space_group": "P-43m", "property": "spin–orbit splittings at the band edges", "method": {"name": "r²SCAN with spin–orbit coupling", "program": "dft", "known_error": "In our tests on 11 semiconductors with no atom heavier than tellurium, r²SCAN's split-off energies were typically 5% under the measured ones (in Carrier and Wei, arXiv:cond-mat/0403409), while its gaps are usually too narrow, and its spin splittings have had only one test against measurement (Sakano et al., arXiv:1205.3005)."}, "notes": ["The bands, and so the gap, were made self-consistent with spin–orbit coupling, with no atom moved.", "The remaining notes are on the crystal's structure and ground state.", "The gap in r²SCAN+rVV10 is typically 20 to 30% too narrow, by our tests.", "With spin–orbit coupling a gap in r²SCAN+rVV10 is usually too narrow, so it needn't be nearer the real one than the gap without."], "values": {"r²SCAN_gap_without_the_coupling_eV": 2.44, "r²SCAN_gap_with_the_coupling_eV": 2.18, "valence_top_at": "Γ", "conduction_bottom_at": "R", "valence_split_off_energy_eV": 0.83, "valence_spin_splitting_meV": 0, "conduction_spin_splitting_meV": 0, "conduction_spin_splitting_coefficient_α_eV_Å": "under 0.05"}, "structure": {"cell": {"a": 6.351}, "sites": [["Mg", "3c", 0, 0.5, 0.5], ["Zn", "1a", 0, 0, 0], ["Te", "4e", 0.242, 0.242, 0.242]], "relaxed_in": "r²SCAN+rVV10", "starting_structure": "a calculated one from the Alexandria database"}, "ground_state": {"method": "r²SCAN+rVV10", "program": "dft", "energy_above_hull_meV_per_atom": 15, "magnetic_order": "none"}, "notes_on_the_results": {"notes": ["Without the coupling, the valence edge at Γ is a threefold level. With it, the edge there is fourfold, counting spins, and a twofold level lies 835 meV lower, which is the split-off energy.", "Without the coupling, the conduction edge isn't a threefold level that lies clear of the other bands, so it gets no split-off energy.", "Spins at the valence edge: the band's two branches lie within 1 meV of each other. At Γ the level is fourfold, or nearly, so no one Rashba coefficient describes it.", "Spins at the conduction edge: the band's two branches lie within 1 meV of each other. Near R they have no splitting that is linear in k, or one with a coefficient under 0.05 eV Å."]}, "run_times": {"this_property": ["r²SCAN single point, 2 runs (8 atoms): 4 s (32 k-points) and 30 s (256 k-points) on 4 vCPUs (Intel Xeon).", "r²SCAN single point with band energies, 2 runs (8 atoms, 32 k-points): 7 s (bands at 4 k-points) and 11 s (bands at 19 k-points) on 4 vCPUs (Intel Xeon).", "r²SCAN+SOC single point with band energies (8 atoms, 32 k-points, with a search for the band edges): 99 s on 16 vCPUs (AMD EPYC).", "Together these used 30 vCPU-minutes."]}}